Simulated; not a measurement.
{"formula": "Sc4Pd4Pt5", "space_group": "I4/m", "property": "orbital make-up of the electronic states", "method": {"name": "r²SCAN, with Löwdin's projections of the states", "program": "our DFT code", "known_error": "In our tests on 61 crystals, our DFT code and VASP agreed within 0.05 eV on a centre and 1 point on a share nine times in ten, but another choice of orbitals often changes a share by 10 to 60% of itself, and typically moves a centre by 0.1 eV, or by 0.3 for an early metal's d and 0.7 for a metal's p."}, "notes": ["Our DFT code projects the states on free atoms' orbitals, made orthogonal by Löwdin's method, and our own script averages over energy, so counts and shares are approximate.", "A shell's centre is the mean energy of the middle 80% of its filled states, over all its element's atoms, and its marks are the means around their 10% and 90% points. Its count includes its share of the bonds, so a formally empty shell has one too.", "Energies are from the Fermi level, and states are counted down to −12 eV, or −17 for Sc 3d. A shell may have gaps between its marks, so its centre is a mean and needn't be a level. Weight in a distant band can pull a mark far out, and the centre too.", "Densities of states are of both spins, and are converged to about 5%, except beside narrow peaks and in dips. Those at the Fermi level are averaged over about 0.1 eV, so beside a steep edge they take in its tail.", "The rest of the states lies in shells that aren't named, such as most elements' outer s, or in no orbital, as between the atoms. Most metals' empty p shells aren't projected on, so their neighbours' counts and shares take in part of that weight.", "The d shell of Sc is wide enough to take in part of the neighbours' states, so its weight in the filled states and at the Fermi level can be too high.", "These states are calculated without spin–orbit coupling, which would split Pt 5d."], "values": {"filled_shells": {"Sc 3d": {"electrons_per_atom": 1.8, "centre_eV": -2.97, "lower_mark_eV": -5.3, "upper_mark_eV": -0.6}, "Pd 4d": {"electrons_per_atom": 9.3, "centre_eV": -2.91, "lower_mark_eV": -4.6, "upper_mark_eV": -1.3}, "Pt 5d": {"electrons_per_atom": 9.0, "centre_eV": -3.46, "lower_mark_eV": -5.3, "upper_mark_eV": -1.5}}, "states_at_the_fermi_level_per_eV_per_atom": 0.37, "mean_states_per_eV_per_atom_in_ranges_from_the_fermi_level": {"−1.5 to 0 eV": 0.68, "−0.3 to 0 eV": 0.42, "0 to 0.3 eV": 0.39, "0 to 1.5 eV": 0.41}, "shares_at_the_fermi_level_percent": {"Sc 3d": 32, "Pd 4d": 20, "Pt 5d": 15, "the rest": 33}, "states_at_the_fermi_level_per_eV_per_atom_of_its_element": {"Sc 3d": 0.39, "Pd 4d": 0.24, "Pt 5d": 0.14}}, "structure": {"cell": {"a": 10.263, "c": 4.022}, "sites": [["Sc", "8h", 0.1287, 0.232, 0], ["Pd", "8h", 0.0854, 0.6133, 0], ["Pt", "2a", 0, 0, 0], ["Pt", "8h", 0.3093, 0.4421, 0]], "relaxed_in": "r²SCAN", "starting_structure": "a calculated one from the Alexandria database"}, "ground_state": {"method": "r²SCAN", "program": "our DFT code", "energy_above_hull_meV_per_atom": 50, "magnetic_order": "none"}, "notes_on_the_results": {"notes": ["Within 1.5 eV of the Fermi level the density of states, per eV and atom and averaged over about 0.1 eV, is highest (1.43) at the lower end of that range. Within 1.5 eV of the Fermi level it is lowest (0.21) at +1.05 eV."]}, "run_times": {"this_property": ["Our DFT code, r²SCAN single point with density of states (13 atoms, 10×10×10 k-mesh, 18×18×18 k-mesh for the density of states): 3.9 min on 16 vCPUs (Intel Xeon)."]}}